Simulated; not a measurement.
{"formula": "Na4Au2AsP", "space_group": "Amm2", "property": "Mössbauer parameters", "of": {"nucleus": "197Au"}, "method": {"name": "r²SCAN", "program": "dft", "known_error": "Those of linear gold(I) were 11 to 38% too small, and those of square-planar gold(III) up to 1.9 mm/s off, most of all where the measured one is near zero."}, "notes": ["Spin–orbit coupling is left out, which can move the gradients at and beside Au. In our tests it moved some heavy elements' by next to nothing, and Bi's in Bi₂Se₃ by over half.", "The line was fitted to shifts from −1.47 to +2.45 mm/s, so one outside that range may be further off.", "The remaining notes are on the crystal's structure and ground state.", "With spin–orbit coupling a gap in r²SCAN is usually too narrow, so it needn't be nearer the real one than the gap without."], "structure": {"cell": {"a": 5.741, "b": 8.718, "c": 6.989}, "sites": [["Na", "4d", 0, 0.1789, 0], ["Na", "4e", 0.5, 0.1787, 0.3002], ["Au", "4c", 0.25, 0, 0.6603], ["As", "2a", 0, 0, 0.3642], ["P", "2b", 0.5, 0, 0.9346]], "relaxed_in": "r²SCAN", "starting_structure": "a calculated one from the Open Quantum Materials Database"}, "values": {"sites": {"Au": {"isomer_shift_mm_per_s": null, "quadrupole_splitting_mm_per_s": -5.38, "Vzz_1e21_V_per_m2": -49.1, "asymmetry": 0.46, "Vzz_axis": "along its bonds to As and P"}}}, "ground_state": {"method": "r²SCAN", "program": "dft", "energy_above_hull_meV_per_atom": 0, "magnetic_order": "none"}, "notes_on_the_results": {"notes": ["The parameters are for atoms at rest. Velocities are for the γ ray of 77.3 keV. The splitting has the sign of eQVzz, for the ground level's tabulated quadrupole moment Q of +547 mb (Stone, IAEA, INDC(NDS)-0833, 2021).", "At Au the isomer shift comes out as +3.23 mm/s.", "By Löwdin's projections in the DFT code, Au's d orbitals hold 9.72 electrons, and dxy + dx²−y² − (dxz + dyz)/2 − dz² is +0.18, with z along the axis of Vzz. These counts move charge from anions to cations, so they compare only between sites with like neighbours, and to about 0.03 electron. A positive imbalance makes Vzz more positive, but uneven p orbitals, which aren't counted, often outweigh it.", "The isomer shift is against a source in Pt, from the density at the nucleus by a straight line that is fitted to the measured shifts of 12 sites. It misses those by nearly a fifth of their range, so the shift isn't given as a value.", "The remaining notes are on the crystal's structure and ground state.", "At its size, the gap in r²SCAN is typically 20 to 40% too narrow, by our tests, and can be under half the real one."]}, "run_times": {"this_property": ["r²SCAN single point with electric field gradients (8 atoms, 240 k-points): 17 s on 4 vCPUs (Intel Xeon).", "r²SCAN single point (8 atoms, 240 k-points): 36 s on 4 vCPUs (Intel Xeon).", "Together these used 3.5 vCPU-minutes."]}}